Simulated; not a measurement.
{"formula": "Co5Ga", "space_group": "C2/m", "property": "relaxed structure and formation energy", "method": {"name": "r²SCAN", "program": "dft", "known_error": "On magnetic metals in our tests, it missed measured formation enthalpies by 0.08 eV per atom and volumes by 2% on average. Its competing phases and elements may have used any of our builds. Put on one zero, their energies agreed within 0.13 meV per atom in nine of ten, but about one magnetic run in fifty ended in another state."}, "notes": ["A learned potential took the relaxation's first steps, and DFT finished it. No distortion of lower symmetry was looked for, except any that an order of spins or orbitals brings, so the crystal may be unstable against one.", "The hull is built from a list of measured and predicted phases of these elements, in the same method. Most of those were relaxed by a learned potential and then loosely by DFT, which in a few left the potential's cell as it was.", "In our tests the cohesive energies of 22 transition metals missed by 0.4 eV per atom on average, and a compound carries its elements' errors in proportion.", "The states at the Fermi level are averaged over about 0.1 eV.", "A label such as Co1 counts that element's sites, in the structure's order.", "The formation energy is relative to ferromagnetic fcc Co (lower in r²SCAN than its usual form) and α-Ga.", "r²SCAN puts the magnetic metals Cr, Fe and Co too low in energy beside many of their compounds, so one that has been made can seem unstable, most of all where that element is among its competing phases. In our tests, the formation energies of CoSb, Co₂P, Zr₂Co, HfCo₂, FeGe, FeSi and Cr₃Si lay about 0.1 to 0.2 eV per atom above measured ones, but those of Pt's alloys with Cr or Fe (CrPt₃, FePt, FePt₃ and Fe₃Pt) lay about as far below.", "r²SCAN can give a metal moments that are too large, or that the real one lacks, and can choose the wrong order."], "structure": {"cell": {"a": 4.374, "b": 7.557, "c": 4.357, "beta": 109.63}, "sites": [["Co", "2a", 0, 0, 0], ["Co", "4g", 0, 0.3301, 0], ["Co", "4h", 0, 0.1665, 0.5], ["Ga", "2d", 0, 0.5, 0.5]], "relaxed_in": "r²SCAN", "before_relaxation": {"source": "a calculated one from the Alexandria database", "space_group": "C2/m", "cell": {"a": 4.338, "b": 7.601, "c": 4.328, "beta": 108.06}, "sites": [["Co", "2a", 0, 0, 0], ["Co", "4g", 0, 0.3285, 0], ["Co", "4h", 0, 0.1671, 0.5], ["Ga", "2d", 0, 0.5, 0.5]]}}, "values": {"formation_energy_eV_per_atom": -0.014, "energy_above_hull_meV_per_atom": 49, "cohesive_energy_eV_per_atom": 4.43, "band_gap_eV": 0.0, "states_at_fermi_level_per_eV_per_atom": 0.74, "unenhanced_sommerfeld_coefficient_mJ_per_K2_per_mol_of_atoms": 1.74, "density_g_per_cm3": 8.92, "volume_Å3_per_atom": 11.3, "magnetic_order": "ferromagnetic", "kind_of_order_is_decided_in_this_method": true, "net_moment_μB_per_formula_unit": 8.65, "dimensions_of_bonding": 3, "is_polar": false, "nearest_neighbours_Å": {"Co–Co": 2.49, "Co–Ga": 2.52}, "neighbours": {"Co1": "10 Co (2 at 2.49, 4 at 2.52 and 4 at 2.54 Å) and 2 Ga at 2.52 Å [cuboctahedron]", "Co2": "10 Co at 2.49 to 2.57 Å and 2 Ga at 2.53 Å [cuboctahedron]", "Co3": "9 Co (2 at 2.50, 5 at 2.52 and 2 at 2.53 Å) and 3 Ga at 2.52 Å [cuboctahedron]", "Ga": "12 Co (8 at 2.52 and 4 at 2.53 Å) [cuboctahedron]"}, "lowest_mixture_of_other_formulas": [{"formula": "Co", "share_of_atoms": 0.667}, {"formula": "CoGa", "space_group": "Pm-3m", "share_of_atoms": 0.333, "formation_energy_eV_per_atom": -0.189, "structure_is_from": "the Materials Project"}], "energy_above_that_mixture_meV_per_atom": 49}, "notes_on_the_results": {"notes": ["Another structure of this formula, one from Alexandria in space group C2/m too but with its atoms arranged differently, lies 8 meV per atom below the crystal. That structure has a formation energy of −0.022 eV per atom and 11.3 Å³ per atom, and is listed with 6 atoms in its primitive cell. On its own mesh of k-points, that structure's gap is zero in r²SCAN."]}, "run_times": {"relaxation_and_ground_state": ["The learned potential PET-OMat, first guess at the structure, which DFT may not use (6 atoms): 12 s on 4 vCPUs (AMD EPYC).", "r²SCAN single point, 9 runs (6 atoms): from 8 s (135 k-points, spin-polarised) to 97 s (9×9×9 k-mesh, spin-polarised, light settings) on 4 vCPUs (AMD EPYC), summing to 5.0 min.", "r²SCAN single point, 25 runs (spin-polarised): from 10 s (12 atoms, 378 k-points, light settings) to 37 s (12 atoms, 405 k-points, light settings) on 16 vCPUs (AMD EPYC), summing to 8.5 min.", "r²SCAN relaxation, 4 runs (spin-polarised): from 11 s (6 atoms, 576 k-points, 7 steps) to 39 s (12 atoms, 324 k-points, 8 steps) on 16 vCPUs (AMD EPYC), summing to 97 s.", "r²SCAN single point with band energies, 2 runs (6 atoms, 1,452 k-points, bands at 470 k-points, spin-polarised): 22 to 28 s each on 16 vCPUs (AMD EPYC).", "Together these used 3.3 vCPU-hours."]}}